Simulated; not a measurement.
{"formula": "SrAlNbO5", "space_group": "C2/c", "property": "band gap under pressure", "method": {"name": "r²SCAN, from cells of slightly less and more volume with the shape and atoms relaxed, at 0 K", "program": "dft", "known_error": "In our tests of r²SCAN on nine mostly stiff crystals without moments, the gap's dE/d ln V was on average 1.0 eV from the measured one and its dE/dP 7 meV per GPa, though a soft crystal's error per GPa can be many times that."}, "notes": ["The remaining notes are on the crystal's structure and ground state.", "In a wide-gap oxide of Ti, V, Nb, Ta, Mo or W, the gap in r²SCAN is typically 0 to 15% below the measured edge of absorption, by our tests."], "caution": "Some of these results are doubtful; see the notes after them.", "structure": {"cell": {"a": 6.871, "b": 9.131, "c": 7.438, "beta": 114.37}, "sites": [["Sr", "4e", 0, 0.3313, 0.25], ["Al", "4e", 0, 0.6863, 0.25], ["Nb", "4a", 0, 0, 0], ["O", "4e", 0, 0.0639, 0.25], ["O", "8f", 0.0941, 0.2031, 0.6068], ["O", "8f", 0.1978, 0.4355, 0.9063]], "relaxed_in": "r²SCAN", "starting_structure": "a calculated one from the Alexandria database"}, "values": {"gap_slope_with_pressure_meV_per_GPa": null, "gap_slope_with_log_volume_eV": null, "least_direct_gap_slope_with_log_volume_eV": -2.6, "hydrostatic_bulk_modulus_GPa": 119}, "ground_state": {"method": "r²SCAN", "program": "dft", "energy_above_hull_meV_per_atom": 21, "band_gap_eV": 3.7, "magnetic_order": "none"}, "notes_on_the_results": {"notes": ["With 2% less and more volume (steps of 0.02 in ln V), and the shape and atoms relaxed, the pressure changes by +2.44 and −2.30 GPa, which is a bulk modulus of 119 GPa. Each 1% of volume changes a by 0.58%, b by 0.21% and c by 0.40%, and the angles too.", "The r²SCAN gap changes by +37 meV when squeezed and by −47 meV when stretched. Those make no single slope, as the bottom of the conduction bands moves to another k-point when stretched. The squeezed side alone gives a dE/d ln V of −1.84 eV and the stretched side −2.35, and neither counts as a result.", "The least direct gap changes by +52 meV when squeezed and by −52 meV when stretched, so its dE/d ln V is −2.60 eV and its dE/dP is 21.9 meV per GPa."]}, "run_times": {"this_property": ["r²SCAN relaxation in a fixed cell, 7 runs (16 atoms, 175 k-points): from 10 s (2 steps) to 20 s (5 steps) on 16 vCPUs (AMD EPYC), summing to 1.7 min.", "r²SCAN single point with band energies, 3 runs (16 atoms, 45 k-points, bands at 61 k-points): 7 to 8 s each on 16 vCPUs (AMD EPYC), summing to 23 s.", "Together these used 34 vCPU-minutes."]}}